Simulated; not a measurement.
{"formula": "Sr2Ag6Ga3", "space_group": "R-3c", "property": "optical response and colour of a metal", "method": {"name": "r²SCAN", "program": "dft", "known_error": "In our tests on 21 metals, its reflectance near 633 nm missed the measured one by 4 percentage points in the median, but by 19 to 28 in copper, TiN and AuAl₂, and in an earlier test by 38 in VN."}, "notes": ["The spectrum is that of independent particles, without local fields or spin–orbit coupling. The free electrons' damping isn't calculated, but taken as 0.1 eV. The transitions between bands are smeared by 0.1 eV, and their lifetimes, which would smooth peaks and dips, are left out.", "A reflectance is a flat surface's at normal incidence, and the colour is that of its mirror reflection in daylight. They and ε are means over polarisations. The film is free-standing and has that mean ε, and the sunlight is AM1.5G. The sphere is far smaller than the wavelength, and a value for a range is a mean over photon energy. The dip is the lowest clear local minimum from 390 to 750 nm, and its place is only rough.", "r²SCAN puts the filled d bands of Ag too high, so any transitions from them begin too low, in a true metal by some tenths of an eV.", "The lowest plasmon is taken as the first energy at which ε₁ rises through zero with an ε₂ under 2, or under 5 if that zero is sharp. The strongest peak of energy loss can lie far higher. Over 8 eV ε₁ often grazes zero, so the plasmon can be many eV wide, and another zero could have counted. Its energy hasn't been tested against measurement."], "structure": {"cell": {"a": 8.453, "c": 22.459}, "sites": [["Sr", "12c", 0, 0, 0.0904], ["Ag", "36f", 0.0177, 0.3727, 0.3477], ["Ga", "18e", 0.1897, 0, 0.25]], "relaxed_in": "r²SCAN", "starting_structure": "a guess, made by putting other elements into another crystal's structure, and relaxing or resizing it with learned potentials"}, "values": {"unscreened_plasma_energy_of_free_electrons_eV": 2.95, "least_unscreened_plasma_energy_over_polarisations_eV": 2.71, "polarisation_of_plasmon_and_onset": "across c", "lowest_plasmon_eV": 9.68, "interband_onset_eV": null, "reflectance_percent": {"450 nm": 56, "550 nm": 63, "633 nm": 63, "650 nm": 63}, "permittivity_at_633_nm": {"ε1": -8.3, "ε2": 21}, "dip_in_reflectance": {"wavelength_nm": 420, "reflectance_percent": 55}, "interband_ε2": {"0.5 eV": 57, "0.75 eV": 54, "1 eV": 55, "1.25 eV": 41, "1.5 eV": 30, "2 eV": 20, "3 eV": 11, "5 eV": 4.1}, "plasmonic_quality_−ε1/ε2_at_633_nm": 0.4, "colour_CIELAB": {"L*": 83, "a*": -2, "b*": 6, "C*": 6}, "sunlight_absorbed_by_an_opaque_piece_percent": 36, "daylight_through_a_10_nm_film_percent": 25, "width_of_hyperbolic_range_eV": 0.0, "absorption_of_a_small_sphere_in_water_um2_per_um3": {"400 to 700 nm": 19, "700 to 1350 nm": 4.1}, "mean_interband_ε2_from_800_to_2500_nm": 48}, "ground_state": {"method": "r²SCAN", "program": "dft", "energy_above_hull_meV_per_atom": 15, "magnetic_order": "none"}, "notes_on_the_results": {"notes": ["The free electrons' plasma energy is 2.95 eV (3.1 across c and 2.7 along c). The plasmon is given for light polarised across c, where the crystal conducts best. That polarisation's ε₁ first rises through zero at 0.48 eV, but with an ε₂ of 63 that is too damped to count as a plasmon. The lowest zero that is sharp, or has little loss, is the plasmon at 9.68 eV.", "For light polarised across c, the ε₂ of the transitions between bands is already over 1 at 0.3 eV, the lowest energy that is looked at, so no onset is given. A clear window, in which it stays under 1 just above the plasmon, is looked for only where the plasmon lies under 5 eV.", "Between 0.5 and 5 eV, a small sphere of it in water absorbs with its most prominent peak at 4.35 eV, where its cross-section for each volume is 124 μm² per μm³ and ε is −2.8 + 2.9i for the polarisation that absorbs most. The sphere's plasmon needs ε₁ near −3.5 and a small ε₂.", "From 0.31 eV to 0.47 eV, ε₁ is negative for one polarisation and positive for another. But to count as hyperbolic it has to be larger in size than ε₂ in both, and no such range is 0.05 eV wide. Within that stretch it comes nearest at 0.39 eV, where ε is −19 + 72i across c and 17 + 72i along c."]}, "run_times": {"this_property": ["r²SCAN single point with independent-particle optics (22 atoms, 5×5×5 k-mesh, 326 bands, k·p interpolation between the k-points): 66 s on 16 vCPUs (Intel Xeon)."]}}